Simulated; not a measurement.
{"formula": "Sc3TaO7", "space_group": "C222_1", "property": "band gap under pressure", "method": {"name": "r²SCAN, from cells of slightly less and more volume with the shape and atoms relaxed, at 0 K", "program": "dft", "known_error": "In our tests of r²SCAN on nine mostly stiff crystals without moments, the gap's dE/d ln V was on average 1.0 eV from the measured one and its dE/dP 7 meV per GPa, though a soft crystal's error per GPa can be many times that."}, "notes": ["The slopes leave out spin–orbit coupling, which can change them.", "The remaining notes are on the crystal's structure and ground state.", "In a wide-gap oxide of Ti, V, Nb, Ta, Mo or W, the gap in r²SCAN is typically 0 to 15% below the measured edge of absorption, by our tests."], "caution": "Some of these results are doubtful; see the notes after them.", "structure": {"cell": {"a": 7.227, "b": 10.016, "c": 7.079}, "sites": [["Sc", "4a", 0.0466, 0, 0], ["Sc", "8c", 0.2302, 0.2649, 0.2396], ["Ta", "4a", 0.5034, 0, 0], ["O", "4b", 0, 0.1453, 0.25], ["O", "4b", 0, 0.417, 0.25], ["O", "4b", 0, 0.8743, 0.25], ["O", "8c", 0.1805, 0.367, 0.943], ["O", "8c", 0.2148, 0.3749, 0.5269]], "relaxed_in": "r²SCAN", "starting_structure": "a guess, made by putting other elements into another crystal's structure, and relaxing or resizing it with learned potentials"}, "values": {"gap_slope_with_pressure_meV_per_GPa": null, "gap_slope_with_log_volume_eV": null, "least_direct_gap_slope_with_log_volume_eV": null, "hydrostatic_bulk_modulus_GPa": 160}, "ground_state": {"method": "r²SCAN", "program": "dft", "energy_above_hull_meV_per_atom": 95, "band_gap_eV": 3.97, "band_gap_with_spin_orbit_eV": 3.94, "magnetic_order": "none"}, "notes_on_the_results": {"notes": ["With 2% less and more volume (steps of 0.02 in ln V), and the shape and atoms relaxed, the pressure changes by +3.35 and −3.05 GPa, which is a bulk modulus of 160 GPa. Each 1% of volume changes a by 0.47%, b by 0.29% and c by 0.24%.", "The r²SCAN gap changes by −27 meV when squeezed and by +12 meV when stretched. Those make no single slope. The squeezed side alone gives a dE/d ln V of 1.33 eV and the stretched side 0.62, and neither counts as a result.", "The least direct gap changes by −82 meV when squeezed and by −58 meV when stretched. Those make no single slope. The squeezed side alone gives a dE/d ln V of 4.09 eV and the stretched side −2.92, and neither counts as a result.", "Its elastic constants didn't settle whether the structure is mechanically stable, and these results are for it with its symmetry kept.", "The remaining notes are on the crystal's structure and ground state.", "Learned potentials relaxed some other structures of this formula and put them higher, and DFT didn't calculate them, so one may still be lower."]}, "run_times": {"this_property": ["r²SCAN relaxation in a fixed cell, 6 runs (22 atoms, 150 k-points): from 20 s (2 steps) to 32 s (4 steps) on 16 vCPUs (AMD EPYC), summing to 2.6 min.", "r²SCAN single point with band energies, 3 runs (22 atoms, 48 k-points, bands at 41 k-points): 11 to 13 s each on 16 vCPUs (AMD EPYC), summing to 36 s.", "Together these used 52 vCPU-minutes."]}}